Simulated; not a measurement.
{"formula": "Nb2CrCo3", "space_group": "R-3m", "property": "altermagnetism and spin splitting", "method": {"name": "r²SCAN", "program": "dft", "known_error": "Its classing of a given order agreed with a second analysis for all 137 antiferromagnets in our tests, so it is as sure as the calculated order and structure."}, "notes": ["The remaining notes are on the crystal's structure and ground state.", "r²SCAN puts the magnetic metals Cr, Fe and Co too low in energy beside many of their compounds, so one that has been made can seem unstable, most of all where that element is among its competing phases.", "r²SCAN can give a metal moments that are too large, or that the real one lacks, and can choose the wrong order."], "caution": "The crystal's structure or ground state is in some doubt; see the notes after the results.", "structure": {"cell": {"a": 4.841, "c": 11.67}, "sites": [["Nb", "6c", 0, 0, 0.3733], ["Cr", "3a", 0, 0, 0], ["Co", "9d", 0.5, 0, 0.5]], "relaxed_in": "r²SCAN", "starting_structure": "a calculated one from the Alexandria database"}, "values": {"is_altermagnet": false, "largest_spin_moment_within_a_sphere_μB": 1.6}, "ground_state": {"method": "r²SCAN", "program": "dft", "energy_above_hull_meV_per_atom": 83, "magnetic_order": "antiferromagnetic", "kind_of_order_is_decided_in_this_method": false}, "notes_on_the_results": {"notes": ["In the calculated order, spins are opposed in 1/6 of the Co–Cr pairs at 2.39 Å and in 1/3 of the Co–Co pairs at 2.42 Å. The real crystal's pattern can be another.", "It isn't an altermagnet, since a translation takes one spin's atoms to the other's, which makes the two spins' bands the same at every k-point. None of the orders that were searched is one.", "The remaining notes are on the crystal's structure and ground state.", "The magnetic order is undecided, since the lowest states are too close to rank with confidence.", "In its magnetic order, a distortion strains the crystal by up to 1.8% and shifts atoms by up to 0.04 Å, which is averaged out in the structure that is given."]}}